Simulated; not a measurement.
{"title": "Diffusion of Os through ZrSi₂, by Zr vacancies", "series": ["Guests in ZrSi₂, on the Zr site", "Os in silicides, on a metal's site"], "method": "Plane-wave PAW DFT in our DFT code, in a neutral periodic cell of the ideal crystal, of fixed size, at 0 K, with no zero-point energy or spin–orbit coupling. The learned potential PET-MAD-S 1.6 proposed starting structures, and gives none of the values. r²SCAN relaxed them with quicker settings: a 2×2×2 k-mesh, a smearing of 0.2 eV, coarser grids, larger cores for a host's late metals, and plane waves that fade out around 390 eV. r²SCAN's energies are single points at those structures, on a 5×5×5 mesh (interpolated from a coarser one) with that cutoff at 570 eV and a search for lower electronic and magnetic states, and are extrapolated from a smearing of 0.1 eV to none. PBEsol, RPBE and optB86b-vdW gave single points on the coarse mesh, with spin only where r²SCAN has moments and with those structures stretched to each one's own lattice, and take r²SCAN's correction for the mesh.", "search": "The potential found 40 forms and tried 189 paths between them. r²SCAN then made 40 relaxations, screened the saddles that could matter by single points, and made 35 climbing-image elastic bands, from bent starts. No saddle's vibrations were calculated. The search allows one vacancy, within 6.6 Å of the guest, and at most one host atom on a wrong site, so it leaves out clusters of vacancies. This is diffusion through the perfect lattice, while in a real film grain boundaries are often much faster.", "definitions": "The migration barrier is the highest saddle of the lowest path found on which the guest can travel without end, over the defect's lowest form. The pair has to travel as a whole, so the vacancy must also get round the guest, or leave it and come back. A binding energy is positive where the two attract. The activation energies are the highest saddle over the lone guest on its site, with and without the cost of making the vacancy, and hold at low temperature while few guests are paired. But where a vacancy costs less than the binding energy, most guests on these sites are paired in equilibrium, so the one with equilibrium vacancies counts from the pair, and equals the migration barrier. Clusters aren't allowed for. A guest that prefers another sort of site has to pay that difference too. A removed host atom goes to a reservoir at either of two limits. Each is where the host meets that pure element (hexagonal close-packed Zr; diamond-cubic Si) or, if that comes first, where the other element's vacancies cost nothing. Each method has its own limits, which are named as in r²SCAN. These are outer bounds, which ignore antisites, the host's other compounds and any that the guest would form. A relaxation volume is by how much the defect would swell the crystal at a fixed shape (which the bulk modulus also assumes), and directions are on the conventional cell's three axes.", "known_errors": "Against measurements, the main method's activation energies with equilibrium vacancies, taken at a pure element's chemical potential or midway between the two and not at these records' narrower limits, were 51% off on average (2.25 eV, and at worst 101% too high, for Mo in MoSi₂) for 10 cases in TiC, ZrC, NbC, NiAl, MoSi₂, TiSi₂, CoSi₂ and TiN, and 9 were too high. That misses our mark for the values. The other functionals erred alike. The cell's size and the search's limits explain a part. The rest, which wasn't tested, is probably that real samples are off stoichiometry, and diffuse by clusters of defects or along boundaries. So diffusion in a real film may be many decades faster. The barrier wasn't checked apart from the other terms. In tests, a final mesh 1.6 times as dense moved 9 barriers by 0.01 eV on average (0.4% of their size, and 0.03 eV at most), and 21 vacancies' formation energies by 0.03 eV on average (1.4% of their size, and 0.13 eV at most). Cells of twice the size moved 14 barriers by 0.09 eV on average (3.0% of their size, and 0.39 eV at most), and 12 vacancies' formation energies by 0.07 eV on average (2.3% of their size, and 0.29 eV at most). VASP in our DFT code's place moved 7 barriers by 0.01 eV on average (0.3% of their size, and 0.02 eV at most), and 4 vacancies' formation energies by 0.01 eV on average (0.3% of their size, and 0.02 eV at most). The search can miss a lower path or form. Of 53 routes that a test searched again, twice as hard and with other potentials, 4 ended with a saddle or a resting form over 0.1 eV lower, and 2 with one that much higher, by up to 23% of the barrier. Binding energies are less sure in proportion. The denser mesh moved 7 of them by 0.03 eV on average (9% of their size, and 0.06 eV at most), and the larger cells moved 10 by 0.04 eV (10%, and 0.14 eV at most).", "doubts": ["Some of these results are doubtful; see the notes after them."], "host": {"name": "ZrSi₂", "structure": "ZrSi₂ type (C49)", "space_group": "Cmcm (63)", "r²SCAN lattice constants, Å": [3.688, 14.868, 3.666], "r²SCAN bulk modulus, GPa": 133, "supercell": "120 sites, at least 13.93 Å from their images", "formation energy, eV per atom": {"r²SCAN": -0.66, "PBEsol": -0.76, "RPBE": -0.63, "optB86b-vdW": -0.67}, "r²SCAN mean Bader charges, e": {"Zr": 1.44, "Si": -0.72}, "r²SCAN chemical potentials, in eV from the pure elements'": {"Zr-rich (where Si vacancies cost nothing)": {"Zr": -0.4, "Si": -0.79}, "Si-rich": {"Zr": -1.99, "Si": 0.0}}}, "values": {"migration barrier, eV": {"r²SCAN": 3.63, "PBEsol": 3.52, "RPBE": 3.4, "optB86b-vdW": 3.42}, "vacancy's formation energy, eV": {"against pure Zr": {"r²SCAN": 3.59, "PBEsol": 3.58, "RPBE": 3.28, "optB86b-vdW": 3.44}, "Zr-rich (where Si vacancies cost nothing)": {"r²SCAN": 3.19, "PBEsol": 3.58, "RPBE": 3.05, "optB86b-vdW": 3.44}, "Si-rich": {"r²SCAN": 1.61, "PBEsol": 1.3, "RPBE": 1.39, "optB86b-vdW": 1.43}}, "activation energy with equilibrium vacancies, eV": {"Zr-rich (where Si vacancies cost nothing)": {"r²SCAN": 6.64, "PBEsol": 7.11, "RPBE": 6.32, "optB86b-vdW": 6.85}, "Si-rich": {"r²SCAN": 5.05, "PBEsol": 4.83, "RPBE": 4.66, "optB86b-vdW": 4.84}}, "activation energy at a fixed concentration of vacancies, eV": {"r²SCAN": 3.45, "PBEsol": 3.53, "RPBE": 3.27, "optB86b-vdW": 3.41}, "the path's highest hop that moves the guest": {"in which": "the guest moves 2.11 Å", "its top over the lowest pair, eV": {"r²SCAN": 2.29, "PBEsol": 2.2, "RPBE": 2.1, "optB86b-vdW": 2.12}}, "directions": "That barrier is for travel within the (0 1 0) plane or any equivalent. No way in all three dimensions was established. A vacancy that goes further than 6.6 Å from the guest wasn't tried, and might open more directions at that barrier."}, "rates": {"about": "Each is log₁₀ of a rate in s⁻¹, as ν exp(−E/kT) with that functional's energy. ν is 5.3 THz, the frequency in a sine-shaped well of the limiting hop's r²SCAN height, length and mass. That leaves out the entropy and the number of equivalent hops, which can add two or more decades, and an error of 0.1 eV is 0.75 decades at 400 °C.", "one pair's passages over the highest saddle": {"100 °C": {"r²SCAN": -36.3, "PBEsol": -34.8, "RPBE": -33.2, "optB86b-vdW": -33.5}, "400 °C": {"r²SCAN": -14.5, "PBEsol": -13.6, "RPBE": -12.7, "optB86b-vdW": -12.9}, "800 °C": {"r²SCAN": -4.3, "PBEsol": -3.8, "RPBE": -3.3, "optB86b-vdW": -3.3}}}, "the lowest form, in r²SCAN": {"form": "The guest lies off the sites, 1.92 Å from the nearest. Empty sites: Zr (2.9 Å from the guest), Zr (4.6 Å from the guest).", "guest's nearest atoms' distances, Å": {"Si": [2.3, 2.3, 2.31, 2.32, 2.37], "Zr": [2.91, 2.93]}, "guest's Bader charge, e": -2.51, "guest's Bader volume, Å³": 23.7, "guest's moment, μB": 0.0, "relaxation volume, Å³": 2.0, "atoms around the guest (x y z from it, Å)": "Si 0.15 -2.30 0.04; Si 2.22 0.63 0.03; Si -2.16 0.80 -0.05; Si 0.01 0.79 -2.18; Si 0.05 1.07 2.12; Zr 0.01 2.90 -0.09; Zr -1.84 -1.37 1.82; Zr -1.84 -1.41 -1.91; Zr 1.87 -1.39 -1.94"}, "the highest saddle, in r²SCAN": {"on a hop in which": "an atom of Zr moves 2.35 Å and an atom of Si moves 1.95 Å", "guest's nearest atoms' distances, Å": {"Si": [2.3, 2.31, 2.33, 2.34, 2.36], "Zr": [2.68, 2.98]}, "guest's Bader charge, e": -2.4, "guest's Bader volume, Å³": 23.0, "guest's moment, μB": 0.0, "relaxation volume, Å³": 14.2, "atoms around the guest (x y z from it, Å)": "Si 0.08 -2.30 -0.02; Si 2.22 0.64 0.06; Si -0.02 0.91 -2.15; Si -2.19 0.82 -0.06; Si 0.36 -0.03 2.34; Zr -0.12 2.39 1.21; Zr -1.93 -1.39 1.79; Zr 1.84 -1.33 -1.96; Zr -1.88 -1.33 -1.92"}, "path": {"about": "Energies here are r²SCAN's with the quicker settings, over form A, which is the lowest with the final ones. These hops can be repeated without end, and each round advances the guest by 1.83 Å along [0 0 1] on average.", "forms": {"A": {"energy, eV": 0.0, "form": "The guest lies off the sites, 1.92 Å from the nearest. Empty sites: Zr (2.9 Å from the guest), Zr (4.6 Å from the guest)."}, "B": {"energy, eV": 2.88, "form": "The guest lies off the sites, 1.83 Å from the nearest. Empty or shared sites: Si (1.8 Å from the guest), Zr (2.8 Å from the guest), Zr (2.9 Å from the guest), Zr (4.6 Å from the guest). An atom of Si (2.4 Å from the guest) lies off the sites, 2.3 Å from an atom of Si. An atom of Zr (2.7 Å from the guest) lies off the sites, 2.57 Å from an atom of Si."}, "C": {"energy, eV": 0.12, "form": "The guest lies off the sites, 1.98 Å from the nearest. Empty sites: Zr (2.9 Å from the guest), Zr (2.9 Å from the guest)."}, "D": {"energy, eV": 0.36, "form": "The guest lies off the sites, 0.8 Å from the nearest. Empty sites: Zr (0.8 Å from the guest), Zr (4.3 Å from the guest)."}, "E": {"energy, eV": 1.75, "form": "The guest lies off the sites, 0.76 Å from the nearest. Empty or shared sites: Si (0.8 Å from the guest), Zr (2.2 Å from the guest), Zr (3.5 Å from the guest). An atom of Si lies off the sites, 2.35 Å from the guest."}}, "hops": [{"from": "A", "to": "B", "in which": "an atom of Zr moves 2.35 Å and an atom of Si moves 1.95 Å", "top, eV": 3.6}, {"from": "B", "to": "C", "in which": "an atom of Zr moves 1.99 Å and an atom of Si moves 1.75 Å", "top, eV": 3.13}, {"from": "C", "to": "D", "in which": "the guest moves 2.11 Å", "top, eV": 2.25}, {"from": "D", "to": "E", "in which": "the guest moves 1.7 Å and an atom of Si moves 1.45 Å", "top, eV": 1.86}, {"from": "E", "to": "A", "in which": "the guest moves 1.63 Å and an atom of Si moves 1.19 Å", "top, eV": 1.87}]}, "notes_on_the_results": {"doubts": ["A host atom's hop limits the path, and atoms can take wrong sites well under its top. Cycles with two host atoms on wrong sites weren't tried, so the barrier is an upper bound."]}, "run_times": ["r²SCAN relaxation of the perfect supercell, in our DFT code (120 atoms): 83 s on 16 vCPUs (AMD EPYC).", "r²SCAN single points at the full cutoff, on the fine mesh with a search for lower electronic states, and on the coarse mesh, in our DFT code, 7 runs (119 to 120 atoms): 34 to 45 s each on one H100.", "single points in PBEsol, RPBE, optB86b-vdW, in our DFT code, 4 runs (119 to 120 atoms): 10 to 24 s each on one H100.", "relaxations of a reference crystal or molecule in each functional, in our DFT code, 8 runs (2 to 8 atoms): 11 to 342 s each on 8 vCPUs (AMD EPYC, Intel Xeon, Intel Xeon Platinum 8259CL).", "a search for forms and paths with the learned potential PET-MAD-S 1.6, which only proposes structures (119 atoms): 6,114 s on 8 vCPUs (AMD EPYC).", "a stretch of the search for the lowest path, which is many r²SCAN relaxations and elastic bands, in our DFT code (119 atoms): 1,313 s on one H100.", "a search for single sites' forms with the learned potential PET-MAD-S 1.6, which only proposes structures, 2 runs (119 to 120 atoms): 76 to 249 s each on 4 vCPUs (Intel Xeon).", "r²SCAN relaxations of one site, in our DFT code, 2 runs (119 to 120 atoms): 271 to 412 s each on 8 vCPUs (AMD EPYC, AMD EPYC 9755)."]}